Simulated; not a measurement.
{"series": "Loss of OH from Ge(OH)ₙ(NMe2)₄₋ₙ as a radical, in the gas", "what_changes": "the number of OH ligands, n", "about": "These values are gathered from the members' own records, and the series may have further members that aren't given here. A pair of members is compared in the methods that have both. The methods disagree on it if two put it in opposite orders, each by more than any stated margin, and it's otherwise too close to tell if one is within that margin. Signs are counted likewise. A percentage is null where the mean size is within the margin. Agreement between methods doesn't show that they're right.", "quantities": [{"quantity": "the reaction's enthalpy at 298 K, in kJ/mol", "methods_and_checks": ["Single points, in Gaussian bases, on PBE0-D3(BJ) structures, with shared vibrational and spin–orbit terms. CCSD(T) is in a triple-zeta basis, with MP2's correction to quadruple zeta. A member may never have been made. The check that follows covers only the members that are marked as within it. On 36 measured main-group bond enthalpies (nearly all to H, halogens or alkyls, and none of them to Ga or In), ωB97M-V is off by a mean of 10 kJ/mol (3.1%), and passes the marks that were set beforehand."], "members": [{"member": "Ge(NMe2)3(OH)", "ωB97M-V": 428.3, "PBE0-D3(BJ)": 409.1, "r²SCAN-D4": 396.9, "ωB97M(2)": 435.3, "CCSD(T)": 435.3}, {"member": "Ge(NMe2)2(OH)2", "ωB97M-V": 430.6, "PBE0-D3(BJ)": 412.5, "r²SCAN-D4": 400.5, "ωB97M(2)": 439.1, "CCSD(T)": 439.9}, {"member": "Ge(NMe2)(OH)3", "ωB97M-V": 427.4, "PBE0-D3(BJ)": 411.3, "r²SCAN-D4": 402.0, "ωB97M(2)": 437.0, "CCSD(T)": 440.3}, {"member": "Ge(OH)4", "ωB97M-V": 434.2, "PBE0-D3(BJ)": 422.8, "r²SCAN-D4": 417.8, "ωB97M(2)": 445.3, "CCSD(T)": 450.0}], "agreement": {"margin": 4.0, "all methods": {"on_each_member's_sign": {"agree": 4, "disagree": 0}, "on_each_pair's_order": {"agree": 2, "disagree": 0, "too_close_to_tell": 4}}, "PBE0-D3(BJ) against ωB97M-V": {"on_each_member's_sign": {"agree": 4, "disagree": 0}, "on_each_pair's_order": {"agree": 2, "disagree": 0, "too_close_to_tell": 4}, "mean_difference": -16.2, "mean_absolute_difference_as_percent_of_the_mean_size": 3.8, "mean_absolute_difference_in_changes_between_members_as_percent_of_their_mean_size": null}, "r²SCAN-D4 against ωB97M-V": {"on_each_member's_sign": {"agree": 4, "disagree": 0}, "on_each_pair's_order": {"agree": 2, "disagree": 0, "too_close_to_tell": 4}, "mean_difference": -25.8, "mean_absolute_difference_as_percent_of_the_mean_size": 6.0, "mean_absolute_difference_in_changes_between_members_as_percent_of_their_mean_size": null}, "ωB97M(2) against ωB97M-V": {"on_each_member's_sign": {"agree": 4, "disagree": 0}, "on_each_pair's_order": {"agree": 2, "disagree": 0, "too_close_to_tell": 4}, "mean_difference": 9.05, "mean_absolute_difference_as_percent_of_the_mean_size": 2.1, "mean_absolute_difference_in_changes_between_members_as_percent_of_their_mean_size": null}, "CCSD(T) against ωB97M-V": {"on_each_member's_sign": {"agree": 4, "disagree": 0}, "on_each_pair's_order": {"agree": 2, "disagree": 0, "too_close_to_tell": 4}, "mean_difference": 11.2, "mean_absolute_difference_as_percent_of_the_mean_size": 2.6, "mean_absolute_difference_in_changes_between_members_as_percent_of_their_mean_size": null}}}, {"quantity": "the length of the bond that breaks, in Å", "methods_and_checks": ["Relaxed in PBE0-D3(BJ), in the DFT code. On 33 measured gas-phase bond lengths, PBE0-D3(BJ) is off by a mean of 0.009 Å (0.5%), and passes the marks that were set beforehand."], "members": [{"member": "Ge(NMe2)3(OH)", "PBE0-D3(BJ)": 1.78}, {"member": "Ge(NMe2)2(OH)2", "PBE0-D3(BJ)": 1.778}, {"member": "Ge(NMe2)(OH)3", "PBE0-D3(BJ)": 1.765}, {"member": "Ge(OH)4", "PBE0-D3(BJ)": 1.75}]}]}